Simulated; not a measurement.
{"formula": "WP5O15", "space_group": "P2_1/m", "property": "electric field gradients and quadrupole couplings", "method": {"name": "r²SCAN+U+rVV10 (U = 3 eV on W)", "program": "dft", "known_error": "In our tests on 74 crystals, none a known magnet or with a U, 83 quadrupole couplings lay typically 10% from the measured ones, but small ones can be far off, and in four salts with nearly degenerate d orbitals Fe's Mössbauer splittings were mostly 1.6 to 3 times too large."}, "notes": ["The gradients are for atoms at rest. Vzz is the tensor's principal value of largest size. A coupling is the size of eQVzz/h, for the isotope's tabulated quadrupole moment Q (Stone, IAEA, INDC(NDS)-0833, 2021). A site's number counts its element's sites in the structure's order.", "Spin–orbit coupling is left out, which can move the gradients at and beside W. In our tests it moved some heavy elements' by next to nothing, and Bi's in Bi₂Se₃ by over half.", "We haven't compared a gradient at W with measurement, so the known error doesn't cover it.", "The gradients are those of the magnetic state, whose order, uneven filling of the orbitals or slight distortion can give a site a gradient or an asymmetry that the structure's symmetry forbids. Where it makes a site's atoms differ, the largest is given. An NQR line leaves out the hyperfine field of that order, which would split it.", "The remaining notes are on the crystal's structure and ground state.", "The magnetic orders were compared without spin–orbit coupling, which is strong on W, and can change which is lowest.", "r²SCAN+U+rVV10 can choose the wrong magnetic order, or give one to a crystal that really has none.", "A U can give moments to a compound with one d electron that really has none, as it does the metal SrVO₃, and VO₂, whose ions really pair."], "caution": "The crystal's structure or ground state is in some doubt; see the notes after the results.", "structure": {"cell": {"a": 5.19, "b": 13.76, "c": 8.347, "beta": 103.51}, "sites": [["W", "2a", 0, 0, 0], ["P", "2e", 0.0508, 0.25, 0.4564], ["P", "4f", 0.1559, 0.0812, 0.66], ["P", "4f", 0.4954, 0.1432, 0.9838], ["O", "2e", 0.3403, 0.25, 0.4842], ["O", "2e", 0.4509, 0.25, 0.0382], ["O", "2e", 0.8547, 0.25, 0.2995], ["O", "4f", 0.002, 0.5348, 0.2159], ["O", "4f", 0.0322, 0.6615, 0.4248], ["O", "4f", 0.2124, 0.6207, 0.9797], ["O", "4f", 0.2821, 0.0116, 0.5737], ["O", "4f", 0.3387, 0.0765, 0.0696], ["O", "4f", 0.381, 0.1424, 0.7955]], "relaxed_in": "r²SCAN+U+rVV10 (U = 3 eV on W)", "starting_structure": "a calculated one from the Alexandria database"}, "values": {"sites": {"W": {"Vzz_1e21_V_per_m2": -20.5, "asymmetry": 0.49}, "P1": {"Vzz_1e21_V_per_m2": -13.2, "asymmetry": 0.25}, "P2": {"Vzz_1e21_V_per_m2": -9.29, "asymmetry": 0.7}, "P3": {"Vzz_1e21_V_per_m2": -3.77, "asymmetry": 0.79}, "O1": {"Vzz_1e21_V_per_m2": 7.01, "asymmetry": 0.35, "Vzz_axis": "towards a neighbouring P", "isotope": "17O", "quadrupole_coupling_size_MHz": 4.34, "highest_NQR_line_MHz": 1.27}, "O2": {"Vzz_1e21_V_per_m2": 14.9, "asymmetry": 0.4, "Vzz_axis": "along b", "isotope": "17O", "quadrupole_coupling_size_MHz": 9.23, "highest_NQR_line_MHz": 2.69}, "O3": {"Vzz_1e21_V_per_m2": 7.2, "asymmetry": 0.33, "Vzz_axis": "towards a neighbouring P", "isotope": "17O", "quadrupole_coupling_size_MHz": 4.45, "highest_NQR_line_MHz": 1.31}, "O4": {"Vzz_1e21_V_per_m2": 8.76, "asymmetry": 0.07, "Vzz_axis": "towards a neighbouring P", "isotope": "17O", "quadrupole_coupling_size_MHz": 5.42, "highest_NQR_line_MHz": 1.62}, "O5": {"Vzz_1e21_V_per_m2": 12.6, "asymmetry": 0.51, "Vzz_axis": "at 23° to its shortest bond (to P)", "isotope": "17O", "quadrupole_coupling_size_MHz": 7.81, "highest_NQR_line_MHz": 2.24}, "O6": {"Vzz_1e21_V_per_m2": 10.7, "asymmetry": 0.24, "Vzz_axis": "at 15° to its shortest bond (to P)", "isotope": "17O", "quadrupole_coupling_size_MHz": 6.6, "highest_NQR_line_MHz": 1.96}, "O7": {"Vzz_1e21_V_per_m2": 6.78, "asymmetry": 0.13, "Vzz_axis": "towards a neighbouring P", "isotope": "17O", "quadrupole_coupling_size_MHz": 4.2, "highest_NQR_line_MHz": 1.26}, "O8": {"Vzz_1e21_V_per_m2": 10.6, "asymmetry": 0.31, "Vzz_axis": "at 13° to its shortest bond (to P)", "isotope": "17O", "quadrupole_coupling_size_MHz": 6.56, "highest_NQR_line_MHz": 1.93}, "O9": {"Vzz_1e21_V_per_m2": 13.7, "asymmetry": 0.35, "Vzz_axis": "at 20° to its shortest bond (to P)", "isotope": "17O", "quadrupole_coupling_size_MHz": 8.48, "highest_NQR_line_MHz": 2.49}}}, "ground_state": {"method": "r²SCAN+U+rVV10", "program": "dft", "energy_above_hull_meV_per_atom": 100, "magnetic_order": "antiferromagnetic"}, "notes_on_the_results": {"notes": ["By Löwdin's projections, O2's p orbital along the axis of Vzz holds 1.47 electrons, and the two across it 1.80 each on average; O5's p orbital along the axis of Vzz holds 1.48 electrons, and the two across it 1.78 each on average; O9's p orbital along the axis of Vzz holds 1.48 electrons, and the two across it 1.80 each on average. These counts move charge from anions to cations, so they compare only between sites with like neighbours, and to about 0.03 electron. In our tests such counts followed large changes of a gradient, but not always those of about 10%.", "The remaining notes are on the crystal's structure and ground state.", "The electrons with a U may settle in several states, and this is the lowest that a search found in this cell.", "The gap in r²SCAN+U+rVV10 may be too narrow, but a U on Mo or W can also open a gap in a crystal that is really a metal."]}, "run_times": {"this_property": ["r²SCAN+U+rVV10 single point with electric field gradients (84 atoms, 40 k-points, spin-polarised): 4.2 min on 16 vCPUs (AMD EPYC).", "r²SCAN+U+rVV10 single point (84 atoms, 40 k-points, spin-polarised): 5.9 min on 16 vCPUs (AMD EPYC).", "Together these used 2.7 vCPU-hours."]}}